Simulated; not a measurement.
{"formula": "Cs2KUS4", "space_group": "P2/m", "property": "band gap", "method": {"name": "HSE06, without phonons or spin–orbit coupling", "program": "dft", "known_error": "We have no test on such magnets, and in our tests on four magnetic dioxides of actinides HSE06 missed the measured gap by 0.3 eV on average."}, "notes": ["Whether the gap is direct is judged in the zone of the magnetic cell, which is twice as large as the crystal's primitive cell and folds its bands.", "Spin–orbit coupling, which is left out, splits a partly filled f shell, and may change this gap markedly.", "The remaining notes are on the crystal's structure and ground state.", "A partly filled 5f shell has several states in r²SCAN, and a calculation can end in one that is up to 0.1 eV per atom above the lowest, with another gap and another ranking of the magnetic orders.", "The ground state's moments on uranium are the spins alone, without the orbital moments that spin–orbit coupling brings. The real moments on uranium, and their order, may be quite different, or they may vanish.", "r²SCAN puts the filled 5f levels of uranium too high and the empty ones too low, so the real gap may be much wider than r²SCAN's.", "r²SCAN+rVV10 can choose the wrong magnetic order, or give one to a crystal that really has none."], "structure": {"cell": {"a": 7.62, "b": 4.201, "c": 8.275, "beta": 107.24}, "sites": [["Cs", "1a", 0, 0, 0], ["Cs", "1e", 0.5, 0.5, 0], ["K", "1f", 0, 0.5, 0.5], ["U", "1g", 0.5, 0, 0.5], ["S", "2m", 0.2896, 0, 0.6852], ["S", "2n", 0.307, 0.5, 0.3189]], "relaxed_in": "r²SCAN+rVV10", "starting_structure": "a calculated one from the Alexandria database"}, "values": {"band_gap_eV": 2.24, "gap_type": "direct", "least_direct_gap_eV": 2.24, "band_gap_with_spin_orbit_eV": null}, "ground_state": {"method": "r²SCAN+rVV10", "program": "dft", "energy_above_hull_meV_per_atom": 21, "band_gap_eV": 1.14, "band_gap_with_spin_orbit_eV": 0.82, "magnetic_order": "antiferromagnetic"}, "notes_on_the_results": {"notes": ["HSE06 with spin–orbit coupling isn't set up here for magnets. The change that the coupling makes in r²SCAN+rVV10 would leave a gap of 1.92 eV, but what it does to this partly filled shell there needn't hold in HSE06."]}, "run_times": {"this_property": ["HSE06 single point with band energies (16 atoms, 16 k-points, bands at 3 k-points, spin-polarised): 7.5 min on 16 vCPUs (Intel Xeon).", "HSE06 single point with band energies (16 atoms, 16 k-points, bands at 3 k-points, spin-polarised): 8.2 min on 32 vCPUs (Intel Xeon).", "PBEsol+U single point, 2 runs (16 atoms, 6 k-points, spin-polarised): 24 to 35 s each on 4 vCPUs (Intel Xeon).", "PBEsol+U search for the lowest filling of the orbitals (16 atoms, 6 k-points, spin-polarised, light settings): 29 s on 4 vCPUs (Intel Xeon).", "Together these used 6.5 vCPU-hours."]}}